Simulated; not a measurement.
{"formula": "La4Ir2F", "space_group": "Fd-3m", "property": "magnetic moments under pressure", "method": {"name": "r²SCAN, from cells of slightly less and more volume with the shape and atoms relaxed, at 0 K", "program": "dft", "known_error": "In our tests of r²SCAN on three strongly magnetic metals, the net moment's fall with pressure was within 12% of the measured one in two of them, but three times too small in YFe₂, and in 29 crystals whose d ln m/d ln V was 1 or more, another meta-GGA found no magnetic order in half, and typically differed by a factor of two in the rest."}, "notes": ["The values leave out spin–orbit coupling."], "caution": "The crystal's structure or ground state is in some doubt; see the notes after the results.", "structure": {"origin_choice": 2, "cell": {"a": 11.743}, "sites": [["La", "32e", 0.2452, 0.2452, 0.2452], ["Ir", "16c", 0, 0, 0], ["F", "8b", 0.375, 0.375, 0.375]], "relaxed_in": "r²SCAN", "starting_structure": "a calculated one from the Alexandria database"}, "values": {"log_moment_slope_with_log_volume": -8.33, "hydrostatic_bulk_modulus_GPa": 51.7}, "ground_state": {"method": "r²SCAN", "program": "dft", "energy_above_hull_meV_per_atom": 24, "magnetic_order": "ferromagnetic", "kind_of_order_is_decided_in_this_method": false}, "notes_on_the_results": {"notes": ["With 2% less and more volume (steps of 0.02 in ln V), and the shape and atoms relaxed, in the same magnetic order, the pressure changes by +1.12 and −0.95 GPa, which is a bulk modulus of 51.7 GPa.", "The integral of the spin density's size, which is 0.12 μB per atom, changes by +13.20% when squeezed and by −20.12% when stretched, so d ln m/d ln V is −8.33. The net moment changes by +0.107 and −0.164 μB per formula unit.", "The remaining notes are on the crystal's structure and ground state.", "The magnetic order is undecided, since a rougher run with opposed spins, which are slight within the atomic spheres, ended near or below parallel spins and wasn't followed up. DFT often gives a metal weak moments that the real one lacks, so this one's may not be real."]}, "run_times": {"this_property": ["r²SCAN relaxation in a fixed cell, 3 runs (14 atoms, 6×6×6 k-mesh, spin-polarised): from 24 s (2 steps) to 38 s (3 steps) on 16 vCPUs (AMD EPYC), summing to 99 s."]}}